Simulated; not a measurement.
{"formula": "CaLaAuGe", "space_group": "F-43m", "property": "relaxed structure and formation energy", "method": {"name": "r²SCAN", "program": "dft", "known_error": "On alloys and other crystals with few anions or none in our tests, it missed measured formation enthalpies by 0.05 eV per atom and volumes by 1.5% on average. Its competing phases and elements may have used any of our builds. Put on one zero, their energies agreed within 0.13 meV per atom in nine of ten, but about one magnetic run in fifty ended in another state."}, "notes": ["A learned potential took the relaxation's first steps, and DFT finished it. No distortion of lower symmetry was looked for, except any that an order of spins or orbitals brings, so the crystal may be unstable against one.", "The values with spin–orbit coupling rest on a further run, with no atom moved. All the others leave it out.", "The hull is built from a list of measured and predicted phases of these elements, in the same method. Most of those were relaxed by a learned potential and then loosely by DFT, which in a few left the potential's cell as it was.", "In our tests the cohesive energies of 22 transition metals missed by 0.4 eV per atom on average, and a compound carries its elements' errors in proportion.", "The formation energy is relative to fcc Ca, double hcp La, fcc Au and diamond Ge.", "Our list of phases has no other structure of this formula, so none was compared."], "caution": "Some of these results are doubtful; see the notes after them.", "values": {"formation_energy_eV_per_atom": -0.861, "energy_above_hull_meV_per_atom": 54, "cohesive_energy_eV_per_atom": 4.19, "band_gap_eV": 0.0, "states_at_fermi_level_per_eV_per_atom": 0.11, "unenhanced_sommerfeld_coefficient_mJ_per_K2_per_mol_of_atoms": 0.25, "density_g_per_cm3": 7.33, "volume_Å3_per_atom": 25.42, "magnetic_order": "none", "formation_energy_with_spin_orbit_eV_per_atom": -0.856, "band_gap_with_spin_orbit_eV": 0.0, "states_at_fermi_level_with_spin_orbit_per_eV_per_atom": 0.12, "dimensions_of_bonding": 3, "is_polar": false, "nearest_neighbours_Å": {"Ca–Au": 3.21, "Ca–Ge": 3.21, "La–Au": 3.21}, "neighbours": {"Ca": "4 Ge at 3.21 Å, 4 Au at 3.21 Å and 6 La at 3.70 Å", "La": "4 Au at 3.21 Å, 4 Ge at 3.21 Å and 6 Ca at 3.70 Å", "Au": "4 Ca at 3.21 Å and 4 La at 3.21 Å", "Ge": "4 Ca at 3.21 Å and 4 La at 3.21 Å"}, "shortest_distances_of_other_pairs_Å": {"Au–Ge": 3.7}, "lowest_mixture_of_other_formulas": [{"formula": "CaAu", "space_group": "P2_1/m", "share_of_atoms": 0.385, "formation_energy_eV_per_atom": -0.853, "structure_is_by_analogy": true}, {"formula": "La4Ge3", "space_group": "I-43d", "share_of_atoms": 0.269, "formation_energy_eV_per_atom": -0.974, "structure_is_by_analogy": true}, {"formula": "LaAuGe", "space_group": "P6_3mc", "share_of_atoms": 0.173, "formation_energy_eV_per_atom": -0.977, "structure_is_from": "the Materials Project"}, {"formula": "Ca3La2Ge4", "space_group": "P2_1/c", "share_of_atoms": 0.173, "formation_energy_eV_per_atom": -0.897, "structure_is_from": "Alexandria"}], "energy_above_that_mixture_meV_per_atom": 54}, "structure": {"cell": {"a": 7.409}, "sites": [["Ca", "4a", 0, 0, 0], ["La", "4b", 0.5, 0.5, 0.5], ["Au", "4c", 0.25, 0.25, 0.25], ["Ge", "4d", 0.75, 0.75, 0.75]], "relaxed_in": "r²SCAN", "before_relaxation": {"source": "a calculated one from the Alexandria database", "space_group": "F-43m", "cell": {"a": 7.437}, "sites": [["Ca", "4a", 0, 0, 0], ["La", "4b", 0.5, 0.5, 0.5], ["Au", "4c", 0.25, 0.25, 0.25], ["Ge", "4d", 0.75, 0.75, 0.75]]}}, "notes_on_the_results": {"notes": ["The states at the Fermi level are averaged over about 0.1 eV. Its bands overlap so little that this average may be what gives it most of them, so they and the Sommerfeld coefficient are only rough.", "No lower state came from starting with parallel spins.", "It has no gap, as the valence and conduction bands overlap, by at least 0.16 eV.", "With spin–orbit coupling it has no gap, as the valence and conduction bands overlap by at least 0.17 eV. Without it there is none, as they overlap by at least 0.16 eV. The two overlaps come from different k-points, so a change in them needn't all be the coupling's.", "Its bands, in r²SCAN, touch or overlap only slightly, and that functional can close a real gap."]}, "run_times": {"relaxation_and_ground_state": ["The learned potential PET-MAD, first guess at the structure, which DFT may not use (4 atoms): 9 s on 4 vCPUs (Intel Xeon).", "r²SCAN single point, 4 runs (4 atoms): from 5 s (7×7×7 k-mesh, light settings) to 7 s (7×7×7 k-mesh, spin-polarised, light settings) on 4 vCPUs (AMD EPYC), summing to 26 s.", "r²SCAN relaxation, 2 runs (4 atoms): 9 s (7×7×7 k-mesh, 4 steps) and 16 s (13×13×13 k-mesh, 2 steps) on 4 vCPUs (AMD EPYC).", "r²SCAN single point with band energies, 4 runs (4 atoms, 432 k-points): from 6 s (bands at 6 k-points) to 20 s (bands at 256 k-points) on 4 vCPUs (AMD EPYC), summing to 43 s.", "r²SCAN single point with density of states (4 atoms, 11×11×11 k-mesh): 12 s on 4 vCPUs (AMD EPYC).", "r²SCAN+SOC single point with density of states (4 atoms, 11×11×11 k-mesh): 9 s on 16 vCPUs (AMD EPYC).", "r²SCAN+SOC single point with band energies (4 atoms, 11×11×11 k-mesh, bands at 10 k-points): 27 s on 4 vCPUs (AMD EPYC).", "Together these used 12 vCPU-minutes."]}}